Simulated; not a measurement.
{"formula": "Hg4SiS6", "space_group": "Cc", "property": "electric field gradients and quadrupole couplings", "method": {"name": "r²SCAN", "program": "dft", "known_error": "These runs use's own PAW data, which differ from the ground state's."}, "notes": ["The gradients are for atoms at rest. Vzz is the tensor's principal value of largest size. A coupling is the size of eQVzz/h, for the isotope's tabulated quadrupole moment Q (Stone, IAEA, INDC(NDS)-0833, 2021). A site's number counts its element's sites in the structure's order.", "Spin–orbit coupling is left out, which can move the gradients at and beside Hg. In our tests it moved some heavy elements' by next to nothing, and Bi's in Bi₂Se₃ by over half."], "caution": "Some of these results are doubtful; see the notes after them.", "structure": {"cell": {"a": 12.466, "b": 7.19, "c": 12.462, "beta": 109.94}, "sites": [["Hg", "4a", 0, 0.0579, 0], ["Hg", "4a", 0.1292, 0.3056, 0.3461], ["Hg", "4a", 0.313, 0.3789, 0.6941], ["Hg", "4a", 0.3334, 0.0953, 0.0076], ["Si", "4a", 0.0612, 0.2324, 0.755], ["S", "4a", 0.1082, 0.4722, 0.6783], ["S", "4a", 0.1323, 0.2696, 0.9353], ["S", "4a", 0.1323, 0.0069, 0.207], ["S", "4a", 0.3187, 0.2548, 0.5051], ["S", "4a", 0.3812, 0.2592, 0.2043], ["S", "4a", 0.4415, 0.2607, 0.8854]], "relaxed_in": "r²SCAN", "starting_structure": "a measured one from the Crystallography Open Database"}, "values": {"sites": {"Hg1": {"Vzz_1e21_V_per_m2": -10.6, "asymmetry": 0.65, "Vzz_axis": "at 20° to its shortest bond (to S)", "isotope": "201Hg", "quadrupole_coupling_size_MHz": 99.4, "highest_NQR_line_MHz": 53.1}, "Hg2": {"Vzz_1e21_V_per_m2": 20.4, "asymmetry": 0.46, "Vzz_axis": "towards a neighbouring S", "isotope": "201Hg", "quadrupole_coupling_size_MHz": 191, "highest_NQR_line_MHz": 99.0}, "Hg3": {"Vzz_1e21_V_per_m2": 20.2, "asymmetry": 0.51, "Vzz_axis": "at 81° to its shortest bond (to S)", "isotope": "201Hg", "quadrupole_coupling_size_MHz": 189, "highest_NQR_line_MHz": 98.3}, "Hg4": {"Vzz_1e21_V_per_m2": -15.6, "asymmetry": 0.61, "Vzz_axis": "at 13° to its shortest bond (to S)", "isotope": "201Hg", "quadrupole_coupling_size_MHz": 146, "highest_NQR_line_MHz": 77.3}, "Si": {"Vzz_1e21_V_per_m2": -0.96, "asymmetry": 0.94}, "S1": {"Vzz_1e21_V_per_m2": -6.88, "asymmetry": 0.47, "isotope": "33S", "quadrupole_coupling_size_MHz": 11.5, "highest_NQR_line_MHz": 5.98}, "S2": {"Vzz_1e21_V_per_m2": -6.49, "asymmetry": 0.77, "isotope": "33S", "quadrupole_coupling_size_MHz": 10.9, "highest_NQR_line_MHz": 5.96}, "S3": {"Vzz_1e21_V_per_m2": -9.05, "asymmetry": 0.55, "isotope": "33S", "quadrupole_coupling_size_MHz": 15.2, "highest_NQR_line_MHz": 7.97}, "S4": {"Vzz_1e21_V_per_m2": -3.44, "asymmetry": 0.79, "isotope": "33S", "quadrupole_coupling_size_MHz": 5.78, "highest_NQR_line_MHz": 3.18}, "S5": {"Vzz_1e21_V_per_m2": -9.1, "asymmetry": 0.59, "isotope": "33S", "quadrupole_coupling_size_MHz": 15.3, "highest_NQR_line_MHz": 8.06}, "S6": {"Vzz_1e21_V_per_m2": -2.82, "asymmetry": 0.72, "isotope": "33S", "quadrupole_coupling_size_MHz": 4.74, "highest_NQR_line_MHz": 2.56}}}, "ground_state": {"method": "r²SCAN", "program": "dft", "energy_above_hull_meV_per_atom": 13, "magnetic_order": "none"}, "notes_on_the_results": {"notes": ["We haven't compared a gradient at Hg1, Hg2, Hg3 and Hg4 with measurement, so the known error doesn't cover it.", "Where the asymmetry is near 1, Vzz's sign and axis say little.", "The remaining notes are on the crystal's structure and ground state.", "Without spin–orbit coupling, a narrow gap in r²SCAN of a compound of Sb, Te, Hg or Tl can be too wide as well as too narrow."]}, "run_times": {"this_property": ["r²SCAN single point with electric field gradients (22 atoms, 81 k-points): 84 s on 4 vCPUs (Intel Xeon)."]}}